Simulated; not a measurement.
{"series": "Films of RuSb (space group Pnma) with diffuse faces", "what_changes": "the face and the current's direction", "about": "These values are gathered from the members' own records, and the series may have further members that aren't given here. A pair of members is compared in the methods that have both. The methods disagree on it if two put it in opposite orders, each by more than any stated margin, and it's otherwise too close to tell if one is within that margin. Signs are counted likewise. A percentage is null where the mean size is within the margin. Agreement between methods doesn't show that they're right.", "quantities": [{"quantity": "the resistivity at 10 nm and 295 K, in µΩ cm", "methods_and_checks": ["Plane-wave PAW DFT, on perfect crystals, each at its functional's own 0 K lattice. Each film or square line is a flawless single crystal at 295 K, with the bulk's bands, and with walls that are assumed to scatter every electron diffusely. Grain boundaries, liners, surface states and confinement are left out, so the narrowest widths only show that model's limit. It's solved in the relaxation-time approximation, in which each state takes the transport time of the nearest patch of the Fermi surface in the bulk's full Boltzmann solution for scattering by phonons. A mean is over 192 evenly spread orientations, as for long grains in series. This model passed its lab check on elemental metals' films. With diffuse faces the main method differed from 16 measured rises in resistivity of thin single-crystal films, of 6 elemental metals and nearly all from one laboratory, by 39% on average (12 too low), where our limit for passing is 50%, and gave about half of the one magnet's. It differed from 12 less certain values by a factor of 1.5 on average. An earlier study of this model missed a stricter limit on more films. Lines are unchecked. No compound has a firm check. The indices count a conventional cell whose a, b and c are 5.88, 3.82 and 6.59 Å."], "members": [{"member": "(001), with the current along [010]", "r²SCAN": 38.6, "PBEsol": 37.3, "RPBE": 44.0, "r²SCAN with spin–orbit coupling": 40.1}, {"member": "(001), with the current at right angles to [010]", "r²SCAN": 106.0, "PBEsol": 117.0, "RPBE": 126.0, "r²SCAN with spin–orbit coupling": 111.0}, {"member": "(100), with the current along [010]", "r²SCAN": 38.1, "PBEsol": 36.7, "RPBE": 43.3, "r²SCAN with spin–orbit coupling": 39.4}, {"member": "(100), with the current at right angles to [010]", "r²SCAN": 78.9, "PBEsol": 83.2, "RPBE": 91.9, "r²SCAN with spin–orbit coupling": 85.0}, {"member": "(010), with the current along [100]", "r²SCAN": 106.0, "PBEsol": 117.0, "RPBE": 125.0, "r²SCAN with spin–orbit coupling": 111.0}, {"member": "(010), with the current at right angles to [100]", "r²SCAN": 78.6, "PBEsol": 83.8, "RPBE": 92.1, "r²SCAN with spin–orbit coupling": 84.8}, {"member": "(110), with the current along [001]", "r²SCAN": 79.0, "PBEsol": 84.0, "RPBE": 92.4, "r²SCAN with spin–orbit coupling": 85.3}, {"member": "(110), with the current at right angles to [001]", "r²SCAN": 86.6, "PBEsol": 94.1, "RPBE": 102.0, "r²SCAN with spin–orbit coupling": 90.8}, {"member": "(101), with the current along [010]", "r²SCAN": 38.3, "PBEsol": 36.9, "RPBE": 43.5, "r²SCAN with spin–orbit coupling": 39.7}, {"member": "(101), with the current at right angles to [010]", "r²SCAN": 86.8, "PBEsol": 94.7, "RPBE": 103.0, "r²SCAN with spin–orbit coupling": 92.8}, {"member": "(011), with the current along [100]", "r²SCAN": 107.0, "PBEsol": 118.0, "RPBE": 126.0, "r²SCAN with spin–orbit coupling": 111.0}, {"member": "(011), with the current at right angles to [100]", "r²SCAN": 70.4, "PBEsol": 73.5, "RPBE": 81.5, "r²SCAN with spin–orbit coupling": 75.6}, {"member": "(111), with the current along [1-10]", "r²SCAN": 86.5, "PBEsol": 93.9, "RPBE": 101.0, "r²SCAN with spin–orbit coupling": 90.7}, {"member": "(111), with the current at right angles to [1-10]", "r²SCAN": 75.1, "PBEsol": 79.6, "RPBE": 87.7, "r²SCAN with spin–orbit coupling": 80.8}], "agreement": {"margin": 0.7, "all methods": {"on_each_member's_sign": {"agree": 14, "disagree": 0}, "on_each_pair's_order": {"agree": 79, "disagree": 0, "too_close_to_tell": 12}}, "PBEsol against r²SCAN": {"on_each_member's_sign": {"agree": 14, "disagree": 0}, "on_each_pair's_order": {"agree": 81, "disagree": 0, "too_close_to_tell": 10}, "mean_difference": 5.27, "mean_absolute_difference_as_percent_of_the_mean_size": 7.6, "mean_absolute_difference_in_changes_between_members_as_percent_of_their_mean_size": 19.1}, "RPBE against r²SCAN": {"on_each_member's_sign": {"agree": 14, "disagree": 0}, "on_each_pair's_order": {"agree": 80, "disagree": 0, "too_close_to_tell": 11}, "mean_difference": 13.1, "mean_absolute_difference_as_percent_of_the_mean_size": 17.1, "mean_absolute_difference_in_changes_between_members_as_percent_of_their_mean_size": 21.3}, "r²SCAN with spin–orbit coupling against r²SCAN": {"on_each_member's_sign": {"agree": 14, "disagree": 0}, "on_each_pair's_order": {"agree": 79, "disagree": 0, "too_close_to_tell": 12}, "mean_difference": 4.44, "mean_absolute_difference_as_percent_of_the_mean_size": 5.8, "mean_absolute_difference_in_changes_between_members_as_percent_of_their_mean_size": 7.5}}}]}